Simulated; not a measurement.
{"formula": "Mg2Cu3Ga4", "space_group": "Fmmm", "property": "plasma frequency and Fermi velocity", "method": {"name": "r²SCAN", "program": "The DFT code and BoltzTraP2 26.3.1", "known_error": "In our tests on 28 metals, its plasma frequencies missed the measured ones by 13% in the median and were mostly too high, most of all in the magnets Fe and FeSn, at 1.7 and 2.6 times the measured."}, "notes": ["BoltzTraP2 interpolated the bands from 1584 irreducible k-points. The sums over the Fermi surface are at 300 K, without spin–orbit coupling. The plasma frequency is Drude's, unscreened. All electrons are taken to have one mean free path λ, which isn't calculated. Correlations that make electrons heavier are left out."], "values": {"plasma_frequency_eV": 5.88, "rms_fermi_velocity_1e5_m_per_s": 7.58, "resistivity_times_mean_free_path_1e-16_ohm_m2": 12.0, "lowest_plasma_frequency_eV": 5.72, "highest_plasma_frequency_eV": 6.02, "resistivity_times_mean_free_path_along_best_axis_1e-16_ohm_m2": 11.2, "resistivity_times_mean_free_path_along_worst_axis_1e-16_ohm_m2": 12.5}, "structure": {"cell": {"a": 5.277, "b": 8.464, "c": 12.397}, "sites": [["Mg", "8i", 0, 0, 0.3797], ["Cu", "4a", 0, 0, 0], ["Cu", "8e", 0.25, 0.25, 0], ["Ga", "16m", 0, 0.165, 0.1665]], "relaxed_in": "r²SCAN", "starting_structure": "a calculated one from the Alexandria database"}, "ground_state": {"method": "r²SCAN", "program": "dft", "energy_above_hull_meV_per_atom": 41, "magnetic_order": "none"}, "notes_on_the_results": {"notes": ["The plasma frequency is 6.02 eV along b, 5.90 along a and 5.72 along c, with a root mean square of 5.88. On their own k-mesh, these sums have 0.35 states per eV and atom at the Fermi level.", "The resistivity times λ is 11.2 × 10⁻¹⁶ Ω m² along b, 12.4 along c and 12.5 along a, with a harmonic mean of 12.0."]}, "run_times": {"this_property": ["r²SCAN single point with band energies (9 atoms, 384 k-points, bands at 110 k-points): 21 s on 4 vCPUs (AMD EPYC).", "r²SCAN single point with band energies, 7 runs (9 atoms, 384 k-points): from 10 s (bands at 254 k-points) to 20 s (bands at 792 k-points) on 16 vCPUs (AMD EPYC), summing to 1.8 min.", "BoltzTraP2, band interpolation and Boltzmann transport, 4 runs (9 atoms, 6 bands): from 16 s (110 irreducible k-points) to 36 s (1,584 irreducible k-points) on 4 vCPUs (AMD EPYC), summing to 92 s.", "Together these used 37 vCPU-minutes."]}}